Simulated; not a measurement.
{"formula": "Ra2AmB6O12", "space_group": "R-3", "property": "Bader charges", "method": {"name": "r²SCAN, with Bader's analysis of the density", "program": "our DFT code", "known_error": "In our tests on over 100 crystals, our DFT code's and VASP's mean charges of an element differed by 0.01 e in the median, and by about 0.3 e at most, in perchlorates, where our DFT code's match a calculation with all the electrons."}, "notes": ["Sites are numbered by element in the order of the structure's list, and are given only where an element's atoms differ by 0.05 e or more.", "A Bader charge is not an oxidation state: in a salt it's usually smaller, and in an alloy it also counts how the atoms share the space.", "Our own script averages the atoms' charges, and gives any maximum of the density on a bond between two like atoms of a non-metal or metalloid to those atoms.", "Electrons between the atoms, as in an electride, count as an atom's unless the density has a maximum there.", "The values leave out spin–orbit coupling.", "The remaining notes are on the crystal's structure and ground state.", "Nearly all the compounds of Am and Ra from which the hull is built are copies of like elements' compounds, so a missing competing phase is likelier than usual.", "A partly filled 5f shell has several states in r²SCAN, and a calculation can end in one that is up to 0.1 eV per atom above the lowest, with another gap and another ranking of the magnetic orders. In our tests against measurement, r²SCAN bound trivalent americium too weakly, by about 0.8 eV for each Am atom, and tetravalent by 0.4. So it can make americium divalent where it really isn't.", "The ground state's moments on americium are the spins alone, without the orbital moments that spin–orbit coupling brings. In trivalent americium, the usual kind, the orbital moment cancels the spin, so americium may really have no moment.", "r²SCAN can give a metal moments that are too large, or that the real one lacks, and can choose the wrong order."], "caution": "The crystal's structure or ground state is in some doubt; see the notes after the results.", "values": {"mean_charges_e": {"Ra": 1.72, "Am": 1.68, "B": 2.41, "O": -1.63}, "charges_of_unlike_sites_e": {"O1": -1.6, "O2": -1.66}, "mean_basin_volumes_Å3": {"Ra": 29.0, "Am": 21.8, "B": 1.7, "O": 16.6}}, "structure": {"cell": {"a": 7.341, "c": 18.615}, "sites": [["Ra", "6c", 0, 0, 0.2078], ["Am", "3a", 0, 0, 0], ["B", "18f", 0.0436, 0.2125, 0.581], ["O", "18f", 0.0053, 0.7462, 0.0902], ["O", "18f", 0.0418, 0.2054, 0.4169]], "relaxed_in": "r²SCAN", "starting_structure": "a guess, made by putting other elements into another crystal's structure, with its cell estimated from like compounds, by learned potentials and a fit to DFT's volumes"}, "ground_state": {"method": "r²SCAN", "program": "our DFT code", "energy_above_hull_meV_per_atom": 17, "magnetic_order": "ferromagnetic", "kind_of_order_is_decided_in_this_method": false}, "notes_on_the_results": {"notes": ["The remaining notes are on the crystal's structure and ground state.", "The magnetic order is undecided, since the lowest states are too close to rank with confidence. The spins lie 7.3 Å or more apart and hardly couple, so they would be paramagnetic at all but the lowest temperatures.", "r²SCAN puts the filled 5f levels of americium too high and the empty ones too low, which can close a gap, and then makes its magnetic order unreliable. Such salts are usually insulators, so the real crystal may well have a gap.", "Spin–orbit coupling takes the ground state's density of states at the Fermi level from 0.05 to 0.09 per eV per atom."]}, "run_times": {"this_property": ["Our DFT code, r²SCAN single point with Bader charges (21 atoms, 7×7×7 k-mesh, spin-polarised): 65 s on 16 vCPUs (Intel Xeon)."]}}